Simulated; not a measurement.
{"formula": "NaLiHfF6", "space_group": "P-31c", "property": "electric field gradients and quadrupole couplings", "method": {"name": "r²SCAN", "program": "dft", "known_error": "In our tests on 74 crystals, 83 quadrupole couplings of various elements lay typically 10% from the measured ones, and within 25% four times in five, though small ones can be far off."}, "notes": ["The gradients are for atoms at rest. Vzz is the tensor's principal value of largest size. A coupling is the size of eQVzz/h, for the isotope's tabulated quadrupole moment Q (Stone, IAEA, INDC(NDS)-0833, 2021).", "Spin–orbit coupling is left out, which can move the gradients at and beside Hf. In our tests it moved some heavy elements' by next to nothing, and Bi's in Bi₂Se₃ by over half.", "The remaining notes are on the crystal's structure and ground state.", "The gap of a halide in r²SCAN is typically 25 to 35% too narrow, by our tests."], "values": {"sites": {"Na": {"Vzz_1e21_V_per_m2": 0.031, "asymmetry": 0.0, "Vzz_axis": "along c", "isotope": "23Na", "quadrupole_coupling_size_MHz": 0.078, "highest_NQR_line_MHz": 0.039}, "Li": {"Vzz_1e21_V_per_m2": -0.059, "asymmetry": 0.0, "isotope": "7Li", "quadrupole_coupling_size_MHz": 0.057, "highest_NQR_line_MHz": 0.028}, "Hf": {"Vzz_1e21_V_per_m2": 12.7, "asymmetry": 0.0, "isotope": "177Hf", "quadrupole_coupling_size_MHz": 1035, "highest_NQR_line_MHz": 222}, "F": {"Vzz_1e21_V_per_m2": 2.68, "asymmetry": 0.8}}}, "structure": {"cell": {"a": 5.277, "c": 9.736}, "sites": [["Na", "2b", 0, 0, 0], ["Li", "2c", "1/3", "2/3", 0.25], ["Hf", "2d", "2/3", "1/3", 0.25], ["F", "12i", 0.0035, 0.3597, 0.6383]], "relaxed_in": "r²SCAN", "starting_structure": "a calculated one from the Alexandria database"}, "ground_state": {"method": "r²SCAN", "program": "dft", "energy_above_hull_meV_per_atom": 35, "magnetic_order": "none"}, "run_times": {"this_property": ["r²SCAN single point with electric field gradients (18 atoms, 196 k-points): 11 s on 4 vCPUs (Intel Xeon)."]}}